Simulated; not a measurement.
{"formula": "Mg5Pt2Ga5", "space_group": "C2/m", "property": "optical response and colour of a metal", "method": {"name": "r²SCAN", "program": "dft", "known_error": "In our tests on 21 metals, its reflectance near 633 nm missed the measured one by 4 percentage points in the median, but by 19 to 28 in copper, TiN and AuAl₂, and in an earlier test by 38 in VN."}, "notes": ["The spectrum is that of independent particles, without local fields or spin–orbit coupling. The free electrons' damping isn't calculated, but taken as 0.1 eV. The transitions between bands are smeared by 0.1 eV, and their lifetimes, which would smooth peaks and dips, are left out.", "A reflectance is a flat surface's at normal incidence, and the colour is that of its mirror reflection in daylight. They and ε are means over polarisations. The film is free-standing and has that mean ε, and the sunlight is AM1.5G. The sphere is far smaller than the wavelength, and a value for a range is a mean over photon energy.", "The lowest plasmon is taken as the first energy at which ε₁ rises through zero with an ε₂ under 2, or under 5 if that zero is sharp. The strongest peak of energy loss can lie far higher. Over 8 eV ε₁ often grazes zero, so the plasmon can be many eV wide, and another zero could have counted. Its energy hasn't been tested against measurement."], "structure": {"cell": {"a": 14.131, "b": 4.324, "c": 9.496, "beta": 131.68}, "sites": [["Mg", "2a", 0, 0, 0], ["Mg", "4i", 0.1255, 0, 0.8344], ["Mg", "4i", 0.1717, 0, 0.5228], ["Pt", "4i", 0.3515, 0, 0.919], ["Ga", "2d", 0, 0.5, 0.5], ["Ga", "4i", 0.2656, 0, 0.2307], ["Ga", "4i", 0.4421, 0, 0.7371]], "relaxed_in": "r²SCAN", "starting_structure": "a calculated one from the Alexandria database"}, "values": {"unscreened_plasma_energy_of_free_electrons_eV": 5.41, "least_unscreened_plasma_energy_over_polarisations_eV": 4.72, "polarisation_of_plasmon_and_onset": "in the direction in which the crystal conducts best", "lowest_plasmon_eV": 14.23, "interband_onset_eV": null, "reflectance_percent": {"450 nm": 65, "550 nm": 67, "633 nm": 69, "650 nm": 69}, "permittivity_at_633_nm": {"ε1": -14, "ε2": 22}, "interband_ε2": {"0.5 eV": 83, "0.75 eV": 60, "1 eV": 50, "1.25 eV": 42, "1.5 eV": 32, "2 eV": 21, "3 eV": 12, "5 eV": 5.0}, "plasmonic_quality_−ε1/ε2_at_633_nm": 0.64, "colour_CIELAB": {"L*": 86, "a*": 0, "b*": 2, "C*": 2}, "sunlight_absorbed_by_an_opaque_piece_percent": 29, "daylight_through_a_10_nm_film_percent": 20, "width_of_hyperbolic_range_eV": 0.0, "absorption_of_a_small_sphere_in_water_um2_per_um3": {"400 to 700 nm": 13, "700 to 1350 nm": 3.6}, "mean_interband_ε2_from_800_to_2500_nm": 51}, "ground_state": {"method": "r²SCAN", "program": "dft", "energy_above_hull_meV_per_atom": 63, "magnetic_order": "none"}, "notes_on_the_results": {"notes": ["The free electrons' plasma energy is 5.41 eV (6.0 along b, 5.4 at 8° from c and 4.7 nearly perpendicular to the bc plane). The plasmon is given for light polarised in the direction in which the crystal conducts best. With the transitions between bands, the lowest plasmon lies at 14.23 eV, where that polarisation's ε₁ rises through zero and ε₂, with the free electrons' part, is 0.56.", "For light polarised in the direction in which the crystal conducts best, the ε₂ of the transitions between bands is already over 1 at 0.3 eV, the lowest energy that is looked at, so no onset is given. A clear window, in which it stays under 1 just above the plasmon, is looked for only where the plasmon lies under 5 eV.", "At 633 nm, by axis, ε is −26 + 21i at 9° from c, −9.8 + 24i nearly perpendicular to the bc plane and −6.6 + 20i along b. Depending on the polarisation, the reflectance runs from 61 to 79%, a contrast of 19 points by the unrounded values.", "The absorption of a small sphere of it in water has no strong, clear peak between 0.5 and 5 eV, but rises to 107 μm² per μm³ by 5 eV. The sphere's plasmon needs ε₁ near −3.5 and a small ε₂."]}, "run_times": {"this_property": ["r²SCAN single point with independent-particle optics (12 atoms, 300 k-points, 152 bands, k·p interpolation between the k-points): 75 s on 16 vCPUs (AMD EPYC)."]}}